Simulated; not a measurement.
{"material": "amorphous SiO₂/largely crystalline HfO₂ with an oxide layer of 75% Y and 25% P", "family": "dipole layers between amorphous silica and largely crystalline hafnia", "design": {"dopant": "P", "codopant": "Y", "share": 75}, "added_cations_1e14_per_cm2": {"P": 1.81, "Y": 5.44}, "method": "Learned potentials made this structure. NEP89 quenched the two films, and PET-MAD relaxed them, and then, with every mass set to 25 u, melted the middle of the stack at 5000 K, held it at 3200 K for 4.5 ps, cooled it to 1400 K in 9 ps and then to 100 K, and relaxed it. r²SCAN at 500 eV (PAW, Γ point, dipole correction) then relaxed it for up to 12 steps, towards 0.12 eV/Å. Atoms tagged 0 stayed where the potentials put them, and those tagged 2 moved as one body. The undoped stacks' and crystalline oxides' values were calculated beforehand in the DFT code, with the same PAW files. A threshold shift is the vacuum step of a blank, which is the same stack with a layer of HfO₂, less this stack's. In trials with P alone, no chain of bonds joined the silica to the hafnia in 3 of 16 cells. The shift of such a cell is that of two separate faces with the oxide between them, and not of a bonded gate stack.", "check_against_measurements": "This method missed its check: for six elements, differences between mean shifts were 0.32 V off, where 0.25 was allowed and predicting no change gives 0.44. That supports a large change's direction, and not its size. The other quantities are unchecked. No measured shift was compared for P. Measured with Y alone, in other stacks: −0.14 V for 0.1 nm of its oxide, and −0.22 V for 0.7 nm (Zheng et al., IEEE Transactions on Electron Devices, 2022).", "limits": "There is no silicon channel, gate metal or fixed charge, and the layer was put at the interface by hand. The potentials have no explicit long-range electrostatics. PET-MAD's energies favour large dipoles more than r²SCAN's do, so it probably exaggerates differences between layers. The slab's free faces can set its gap. The melt's height is fixed by an assumed volume for each oxide, which the added thickness mostly repeats.", "note": "This is one small glass. Its step scatters from glass to glass by 0.6 to 1.2 V, depending on the layer, so only the mean of many is a prediction. A state's shares are as the DFT code divides it among the atoms, and another division would give other shares.", "zero_of_the_shifts": "The blank only adds HfO₂ to HfO₂, which should shift nothing, yet its vacuum step lies 0.26 ± 0.05 V from that of the stack with no layer, for an unknown cause. So the zero of these shifts is unsure by about that much, and those from the blank were mostly more negative than the measured ones.", "threshold_shift_of_all_cells_V": {"mean": -0.339, "standard_error": 0.076, "cells": 128, "mean_from_the_stack_with_no_layer": -0.074}, "r2SCAN": {"vacuum_step_hafnia_less_silica_eV": -2.064, "slab_gap_eV": 3.907, "highest_filled_state_shares": {"O": 0.94, "Si": 0.03, "Hf": 0.0, "Y": 0.02, "P": 0.0}, "lowest_empty_state_shares": {"O": 0.41, "Si": 0.0, "Hf": 0.58, "Y": 0.01, "P": 0.0}, "threshold_shift_V": 0.636, "largest_force_left_eV_per_angstrom": 0.087, "dopants": {"P": {"effective_coordination_number": 3.96, "oxygen_bond_angstrom": 1.535, "share_of_its_oxygens_on_Si": 0.0, "share_of_its_oxygens_on_Hf": 0.62}, "Y": {"effective_coordination_number": 5.23, "oxygen_bond_angstrom": 2.265, "share_of_its_oxygens_on_Si": 0.32, "share_of_its_oxygens_on_Hf": 0.56}}, "Si_O_Si_bridges": 44, "oxygens_on_one_Si": 8, "O_O_bonds": 0}, "structure_from_the_learned_potentials": {"cell_angstrom": [10.5, 10.5, 29.0], "elements": "O Si Si Si O O O Si O O O Si Si O Si O Si Si Si O Si O O Si O O O Si Si O O O O O Si O O Si O O Si O O O O Si O O Si O O O O Si O Si O O O Si Si O O Si O O O O O O O O O O O O O O O Hf O O O Hf O O O Hf O O Hf O Hf O O O O Hf O O O Hf O O Hf O O Hf Hf Hf O O O Hf O Hf O O O O O Hf Hf Hf Hf O O O Hf Hf O O Hf O O O Hf Hf Hf O Hf O O O O O Y O Y O Y P O O O Y Y P O O O O O Y O O", "tags": "0011110000011011100100011010011000111010011111001101010011111000110111101221211111121212122121112112222112212112212122121212211112221222112122211111111111111111111111", "positions_angstrom": [[3.377, 3.662, 5.713], [4.443, 4.417, 6.697], [7.223, 6.639, 8.848], [3.114, 1.566, 13.615], [0.45, 8.477, 13.797], [10.102, 0.569, 14.366], [4.053, 10.207, 8.162], [3.452, 9.07, 7.159], [10.32, 10.194, 5.527], [0.429, 7.787, 6.81], [9.6, 4.135, 7.025], [3.779, 9.709, 12.212], [4.834, 0.257, 9.474], [0.727, 4.237, 5.07], [3.486, 4.584, 14.56], [4.246, 1.736, 9.643], [1.067, 8.51, 12.304], [1.226, 7.245, 8.158], [0.24, 4.218, 8.143], [3.498, 5.693, 13.398], [5.361, 7.169, 6.642], [0.87, 9.965, 7.982], [9.397, 2.346, 5.036], [9.648, 7.664, 10.415], [0.924, 1.239, 9.764], [4.699, 8.564, 6.255], [8.201, 2.212, 10.234], [9.644, 3.925, 5.438], [10.428, 0.563, 8.657], [4.425, 9.845, 10.748], [9.085, 10.48, 9.33], [4.219, 6.012, 6.574], [7.773, 5.666, 7.669], [6.551, 6.678, 5.65], [1.462, 2.214, 10.947], [4.946, 3.935, 10.755], [10.018, 3.946, 9.583], [0.819, 9.331, 6.482], [3.578, 3.068, 13.97], [2.749, 7.837, 7.997], [1.814, 3.294, 5.916], [0.493, 7.716, 9.514], [2.241, 1.725, 12.26], [4.228, 0.448, 13.165], [6.212, 5.528, 12.6], [3.457, 6.854, 12.302], [6.019, 4.172, 6.304], [0.948, 5.666, 8.255], [7.845, 0.611, 10.214], [6.455, 0.333, 9.394], [9.992, 1.498, 7.404], [2.141, 9.702, 12.111], [1.41, 1.772, 5.506], [3.921, 3.303, 9.686], [2.364, 9.515, 6.031], [7.235, 5.285, 6.16], [4.112, 8.254, 12.856], [2.373, 3.376, 10.25], [10.188, 8.913, 11.45], [9.255, 3.258, 10.873], [5.568, 5.385, 11.158], [4.112, 3.984, 8.222], [5.928, 7.349, 8.169], [10.37, 1.303, 5.822], [6.717, 5.728, 10.06], [0.059, 2.625, 11.692], [1.483, 3.366, 7.514], [9.32, 6.589, 11.542], [8.361, 7.686, 9.388], [9.644, 5.021, 14.798], [4.282, 6.402, 10.994], [8.346, 4.826, 5.043], [6.634, 2.807, 17.774], [3.395, 5.489, 22.146], [10.394, 0.238, 22.143], [8.756, 1.22, 20.372], [6.894, 8.016, 21.956], [5.099, 6.39, 20.405], [1.36, 6.143, 20.368], [3.481, 9.163, 19.948], [6.221, 5.715, 17.87], [3.558, 2.602, 17.648], [2.998, 9.222, 16.519], [10.395, 4.015, 23.532], [2.932, 7.57, 18.97], [8.643, 2.721, 23.904], [8.156, 6.986, 19.88], [1.644, 1.352, 22.426], [8.248, 3.998, 19.862], [5.144, 7.974, 23.912], [3.395, 4.014, 23.529], [4.776, 4.73, 15.514], [5.146, 1.351, 22.426], [9.461, 9.302, 19.093], [4.833, 3.97, 19.565], [7.096, 0.324, 18.528], [3.393, 2.762, 21.943], [7.152, 1.297, 16.386], [8.058, 7.756, 14.536], [1.648, 5.161, 23.963], [3.394, 0.236, 22.14], [8.644, 6.607, 22.443], [1.644, 2.721, 23.897], [3.533, 5.492, 17.769], [0.432, 5.462, 16.203], [8.645, 10.418, 23.96], [10.395, 5.491, 22.151], [7.403, 8.892, 18.92], [10.394, 9.271, 23.539], [3.468, 0.683, 16.777], [5.232, 0.906, 16.123], [5.144, 2.72, 23.898], [10.387, 2.766, 21.945], [3.316, 5.568, 19.723], [5.145, 5.16, 23.962], [0.054, 0.371, 19.754], [10.386, 8.018, 21.957], [8.642, 7.975, 23.918], [1.703, 1.39, 20.403], [6.893, 2.764, 21.944], [3.522, 0.309, 18.828], [8.644, 1.354, 22.429], [7.067, 2.098, 19.648], [5.147, 6.603, 22.44], [6.896, 4.013, 23.531], [1.438, 9.362, 19.947], [7.747, 2.409, 14.946], [1.882, 7.149, 11.957], [5.026, 4.101, 17.373], [3.395, 9.269, 23.535], [6.896, 5.489, 22.148], [1.646, 10.416, 23.957], [0.105, 4.277, 19.915], [5.143, 10.416, 23.958], [1.642, 7.975, 23.91], [8.646, 5.162, 23.964], [6.864, 5.506, 19.701], [3.452, 2.271, 19.674], [6.895, 9.269, 23.538], [7.5, 9.968, 15.292], [1.645, 6.604, 22.44], [6.895, 0.236, 22.143], [3.392, 8.014, 21.955], [5.254, 1.476, 20.358], [2.088, 3.873, 19.792], [2.409, 0.95, 14.964], [4.364, 7.508, 17.179], [9.133, 1.25, 17.14], [8.223, 5.81, 13.184], [7.761, 8.244, 17.067], [0.432, 7.61, 18.926], [10.468, 1.945, 17.305], [2.107, 4.893, 15.368], [0.247, 3.025, 16.281], [0.99, 0.75, 17.418], [0.986, 9.576, 15.564], [8.889, 9.691, 13.33], [7.219, 8.472, 15.617], [7.835, 0.027, 11.7], [10.481, 2.492, 18.771], [5.767, 8.087, 15.591], [0.554, 7.443, 16.66], [10.476, 5.284, 18.241], [9.633, 2.739, 14.107], [8.626, 3.907, 12.2], [5.352, 8.662, 18.94]]}, "structure_after_r2SCAN": {"cell_angstrom": [10.5, 10.5, 29.0], "elements": "O Si Si Si O O O Si O O O Si Si O Si O Si Si Si O Si O O Si O O O Si Si O O O O O Si O O Si O O Si O O O O Si O O Si O O O O Si O Si O O O Si Si O O Si O O O O O O O O O O O O O O O Hf O O O Hf O O O Hf O O Hf O Hf O O O O Hf O O O Hf O O Hf O O Hf Hf Hf O O O Hf O Hf O O O O O Hf Hf Hf Hf O O O Hf Hf O O Hf O O O Hf Hf Hf O Hf O O O O O Y O Y O Y P O O O Y Y P O O O O O Y O O", "tags": "0011110000011011100100011010011000111010011111001101010011111000110111101221211111121212122121112112222112212112212122121212211112221222112122211111111111111111111111", "positions_angstrom": [[3.377, 3.662, 5.713], [4.443, 4.417, 6.697], [7.221, 6.643, 8.833], [3.099, 1.61, 13.517], [0.497, 8.614, 13.636], [10.015, 0.639, 14.275], [4.053, 10.207, 8.162], [3.452, 9.07, 7.159], [10.32, 10.194, 5.527], [0.429, 7.787, 6.81], [9.6, 4.135, 7.025], [3.792, 9.728, 12.11], [4.848, 0.292, 9.438], [0.727, 4.237, 5.07], [3.445, 4.646, 14.369], [4.196, 1.739, 9.679], [1.075, 8.61, 12.129], [1.226, 7.245, 8.158], [0.24, 4.218, 8.143], [3.393, 5.645, 13.121], [5.361, 7.169, 6.642], [0.87, 9.965, 7.982], [9.397, 2.346, 5.036], [9.605, 7.743, 10.365], [0.906, 1.263, 9.749], [4.699, 8.564, 6.255], [8.176, 2.257, 10.17], [9.644, 3.925, 5.438], [10.428, 0.563, 8.657], [4.57, 9.838, 10.715], [9.066, 10.498, 9.299], [4.219, 6.012, 6.574], [7.773, 5.666, 7.669], [6.551, 6.678, 5.65], [1.414, 2.269, 10.904], [4.897, 3.976, 10.748], [10.004, 3.991, 9.571], [0.819, 9.331, 6.482], [3.59, 3.094, 13.893], [2.749, 7.837, 7.997], [1.814, 3.294, 5.916], [0.455, 7.716, 9.486], [2.185, 1.772, 12.209], [4.189, 0.472, 13.079], [6.104, 5.614, 12.557], [3.403, 6.892, 12.127], [6.019, 4.172, 6.304], [0.948, 5.666, 8.255], [7.818, 0.661, 10.135], [6.453, 0.423, 9.275], [9.992, 1.498, 7.404], [2.174, 9.764, 11.86], [1.41, 1.772, 5.506], [3.89, 3.317, 9.68], [2.364, 9.515, 6.031], [7.235, 5.285, 6.16], [4.042, 8.262, 12.779], [2.332, 3.427, 10.216], [10.183, 9.038, 11.317], [9.208, 3.306, 10.819], [5.522, 5.436, 11.094], [4.112, 3.984, 8.222], [5.928, 7.349, 8.169], [10.37, 1.303, 5.822], [6.736, 5.725, 10.052], [0.001, 2.656, 11.65], [1.483, 3.366, 7.514], [9.239, 6.766, 11.57], [8.331, 7.729, 9.338], [9.582, 5.105, 14.683], [4.277, 6.488, 10.833], [8.346, 4.826, 5.043], [6.546, 2.918, 17.544], [3.325, 5.658, 21.906], [10.324, 0.407, 21.903], [8.69, 1.354, 20.138], [6.824, 8.185, 21.716], [5.039, 6.553, 20.167], [1.295, 6.301, 20.147], [3.414, 9.306, 19.733], [6.195, 5.833, 17.664], [3.508, 2.747, 17.428], [2.944, 9.347, 16.377], [10.325, 4.184, 23.292], [2.864, 7.71, 18.764], [8.573, 2.89, 23.663], [8.132, 7.098, 19.732], [1.575, 1.52, 22.185], [8.176, 4.122, 19.626], [5.074, 8.142, 23.671], [3.325, 4.182, 23.288], [4.731, 4.89, 15.308], [5.076, 1.519, 22.186], [9.397, 9.437, 18.849], [4.768, 4.128, 19.346], [7.037, 0.444, 18.312], [3.323, 2.931, 21.702], [7.092, 1.412, 16.161], [8.03, 7.843, 14.426], [1.578, 5.33, 23.722], [3.325, 0.404, 21.9], [8.575, 6.776, 22.203], [1.574, 2.89, 23.656], [3.477, 5.635, 17.55], [0.406, 5.563, 16.021], [8.575, 10.587, 23.719], [10.326, 5.66, 21.91], [7.336, 9.037, 18.77], [10.324, 9.439, 23.298], [3.435, 0.815, 16.597], [5.173, 1.01, 15.896], [5.075, 2.889, 23.658], [10.317, 2.935, 21.704], [3.255, 5.721, 19.497], [5.075, 5.329, 23.721], [-0.007, 0.502, 19.51], [10.316, 8.187, 21.717], [8.572, 8.143, 23.678], [1.628, 1.545, 20.17], [6.823, 2.933, 21.703], [3.444, 0.463, 18.637], [8.574, 1.523, 22.188], [7.003, 2.232, 19.405], [5.077, 6.771, 22.199], [6.826, 4.182, 23.291], [1.374, 9.502, 19.726], [7.672, 2.548, 14.751], [1.838, 7.219, 11.79], [4.978, 4.254, 17.158], [3.325, 9.438, 23.295], [6.827, 5.658, 21.908], [1.576, 10.585, 23.716], [0.047, 4.433, 19.713], [5.074, 10.585, 23.717], [1.572, 8.143, 23.67], [8.577, 5.331, 23.723], [6.812, 5.64, 19.497], [3.379, 2.428, 19.446], [6.825, 9.437, 23.297], [7.478, 10.06, 15.164], [1.575, 6.772, 22.2], [6.826, 0.405, 21.903], [3.322, 8.183, 21.714], [5.188, 1.631, 20.126], [2.025, 4.031, 19.564], [2.332, 1.023, 14.837], [4.287, 7.657, 16.964], [9.042, 1.461, 16.974], [8.116, 5.87, 13.127], [7.681, 8.326, 16.936], [0.368, 7.745, 18.7], [10.401, 2.092, 17.135], [2.067, 4.972, 15.168], [0.251, 3.13, 16.097], [0.878, 0.865, 17.294], [0.93, 9.68, 15.43], [8.873, 9.725, 13.194], [7.172, 8.571, 15.482], [7.765, 0.072, 11.617], [10.42, 2.666, 18.581], [5.719, 8.214, 15.406], [0.524, 7.552, 16.455], [10.413, 5.425, 18.037], [9.6, 2.817, 13.979], [8.58, 3.991, 12.119], [5.282, 8.822, 18.718]]}, "run_times": ["melt and quench of 2 cells with the learned potential PET-MAD, 64 runs (166 atoms): 2,109 to 5,119 s each on 4 vCPUs (AMD EPYC, Intel Xeon).", "r²SCAN relaxation, 128 runs (166 atoms): 110 to 1,414 s each on 16 vCPUs (AMD EPYC, Intel Xeon).", "HSE06 single point, 4 runs (166 atoms): 738 to 1,141 s each on 16 vCPUs (Intel Xeon)."]}